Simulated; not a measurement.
{"material": "amorphous Ta₀.₆Hf₀.₄O₂.₃ on GaAs", "family": "amorphous insulators on silicon, germanium and other cubic channels", "design": {"channel": "GaAs", "host": "Ta", "guest": "Hf", "share": 0.4, "nitrogen": 0}, "what": "one periodic stack of amorphous Ta₀.₆Hf₀.₄O₂.₃ and GaAs(001), with two interfaces", "formula": "Ga48Hf15Ta22As40O97", "method": "A stack is periodic, with two abrupt interfaces on GaAs(001), and has no native oxide, interlayer, hydrogen or fixed charge. Both of the channel's faces end in Ga. The insulator has just enough extra anions to take the electrons of the faces' cut bonds. The insulator was melted and quenched between the faces by the learned potential PET-MAD, with every mass set to 25 u, under restraints that keep the channel whole, its back bonds free of anions, the anions apart and the film unpolarised. Then r²SCAN relaxed it for up to about eight steps at one k-point, with the channel's inner planes held, and lined up the two sides by the potentials at their atoms. The insulator's edges are medians over 6 cells of the glass alone, which PET-MAD quenched and r²SCAN relaxed. They are from PBE0 with 1/ε∞ of exact exchange, in one snapshot of PET-MAD's zero-point and 300 K vibrations. The channel's edges are HSE06's at r²SCAN's lattice, with the valence edge raised as spin–orbit coupling raises r²SCAN's. The code is our DFT code, but for the channel's lattice and spin–orbit shift and the glass's ε∞, which are VASP's.", "check_against_measurements": {"summary": "This method failed its check, against internal photoemission from one group on 12 channels and photoemission from seven groups on silicon. Between channels, a change in the insulator's conduction edge over the channel's valence edge was 0.68 eV off (root mean square), where 0.5 was allowed and predicting no change gives 0.70. A change of insulator was 0.69 eV off for electrons, against 0.64, and 0.87 for holes, against 0.92. Without silica, both were about twice as far off as predicting no change. Against internal photoemission, the conduction edges of insulators other than silica lay 0.5 eV too low on silicon, on average, and 0.5 eV too high on germanium. Barriers for holes were 0.7 eV too high on average, and Al₂O₃'s and HfO₂'s on silicon 0.9 to 2.3 eV too high. Nine of the alloy channels weren't compared, SiGe among them. The channel's gap, which the barrier for electrons subtracts, is unchecked, as are the density, the permittivity and the bonds.", "properties": {}}, "caveats": ["The potential feels no long-range field, and it sets where the ions near the interface end up, and so the interface's dipole. Melting eight pairs again in r²SCAN moved their mean barriers by up to 0.7 eV, and the standard errors leave that out.", "A stack has a gap if r²SCAN gives it over 0.3 eV at its one k-point. The others are averaged in, and the mean is unsound if they are the majority.", "By our own rule, a cell is partly crystallised if its cations' strongest Bragg peak is over half a perfect crystal's. Glassy ones have 0.15 to 0.4 of it, and some lie between.", "The hybrid's gaps of these glasses can miss those of real films by about 2 eV either way. Silica's is 9.9 eV against a measured 8.9 (Afanas'ev and Stesmans, 2000)."], "this_stack": {"electron_barrier_ev": 1.243, "hole_barrier_ev": 3.157, "r2scan_gap_at_one_k_point_ev": 1.689}, "mean_of_all_stacks": {"electron_barrier_ev": 1.316, "hole_barrier_ev": 3.085, "percent_with_a_gap": 100.0}, "partly_crystallised": false, "strongest_bragg_peak_of_the_cations": 0.221, "mean_atom_of_the_channel_faces": {"bonds_to_insulator_anions": 2.0, "bonds_to_insulator_cations": 0.062, "bonds_along_the_face": 0.0, "share_with_under_four_bonds": 0.062}, "largest_force_left_ev_angstrom": 0.056, "quench_ps": 13.8, "structure_from_learned_potential": {"lattice_angstrom": [[11.336, 0.0, 0.0], [0.0, 11.336, 0.0], [0.0, 0.0, 31.169]], "sites_fractional": [["Ga", 0.9786, 0.9591, 0.4618], ["Ga", 0.2614, 0.2757, 0.4434], ["Ga", 0.9595, 0.4798, 0.4625], ["Ga", 0.2731, 0.7849, 0.448], ["Ga", 0.4796, 0.9771, 0.4561], ["Ga", 0.7711, 0.2563, 0.4542], ["Ga", 0.5123, 0.5287, 0.4547], ["Ga", 0.7453, 0.7609, 0.4637], ["As", 0.1083, 0.3856, 0.4105], ["As", 0.3742, 0.1231, 0.4094], ["As", 0.1172, 0.8781, 0.4074], ["As", 0.3714, 0.6263, 0.4081], ["As", 0.6238, 0.3751, 0.4133], ["As", 0.8811, 0.114, 0.4131], ["As", 0.6248, 0.8757, 0.4111], ["As", 0.8666, 0.6271, 0.4153], ["Ga", 0.9974, 0.246, 0.365], ["Ga", 0.2453, 0.0023, 0.3633], ["Ga", 0.9967, 0.7442, 0.3654], ["Ga", 0.2466, 0.5008, 0.3639], ["Ga", 0.5018, 0.2516, 0.3648], ["Ga", 0.7484, 0.9993, 0.3657], ["Ga", 0.5036, 0.7501, 0.3646], ["Ga", 0.7482, 0.5018, 0.3661], ["As", 0.125, 0.125, 0.3183], ["As", 0.375, 0.375, 0.3183], ["As", 0.125, 0.625, 0.3183], ["As", 0.375, 0.875, 0.3183], ["As", 0.625, 0.125, 0.3183], ["As", 0.875, 0.375, 0.3183], ["As", 0.625, 0.625, 0.3183], ["As", 0.875, 0.875, 0.3183], ["Ga", 0.0, 0.0, 0.2728], ["Ga", 0.25, 0.25, 0.2728], ["Ga", 0.0, 0.5, 0.2728], ["Ga", 0.25, 0.75, 0.2728], ["Ga", 0.5, 0.0, 0.2728], ["Ga", 0.75, 0.25, 0.2728], ["Ga", 0.5, 0.5, 0.2728], ["Ga", 0.75, 0.75, 0.2728], ["As", 0.125, 0.375, 0.2273], ["As", 0.375, 0.125, 0.2273], ["As", 0.125, 0.875, 0.2273], ["As", 0.375, 0.625, 0.2273], ["As", 0.625, 0.375, 0.2273], ["As", 0.875, 0.125, 0.2273], ["As", 0.625, 0.875, 0.2273], ["As", 0.875, 0.625, 0.2273], ["Ga", 0.0, 0.25, 0.1819], ["Ga", 0.25, 0.0, 0.1819], ["Ga", 0.0, 0.75, 0.1819], ["Ga", 0.25, 0.5, 0.1819], ["Ga", 0.5, 0.25, 0.1819], ["Ga", 0.75, 0.0, 0.1819], ["Ga", 0.5, 0.75, 0.1819], ["Ga", 0.75, 0.5, 0.1819], ["As", 0.125, 0.125, 0.1364], ["As", 0.375, 0.375, 0.1364], ["As", 0.125, 0.625, 0.1364], ["As", 0.375, 0.875, 0.1364], ["As", 0.625, 0.125, 0.1364], ["As", 0.875, 0.375, 0.1364], ["As", 0.625, 0.625, 0.1364], ["As", 0.875, 0.875, 0.1364], ["Ga", 0.0017, 0.0012, 0.0895], ["Ga", 0.2538, 0.2505, 0.0905], ["Ga", 0.0044, 0.496, 0.0916], ["Ga", 0.2511, 0.7483, 0.0875], ["Ga", 0.5018, 0.0006, 0.0912], ["Ga", 0.7529, 0.2499, 0.0893], ["Ga", 0.4919, 0.506, 0.0903], ["Ga", 0.7472, 0.7558, 0.0941], ["As", 0.1425, 0.3875, 0.0453], ["As", 0.3845, 0.1272, 0.0447], ["As", 0.1236, 0.8727, 0.042], ["As", 0.3778, 0.6286, 0.0366], ["As", 0.6179, 0.3802, 0.0478], ["As", 0.8898, 0.1355, 0.042], ["As", 0.636, 0.8851, 0.047], ["As", 0.8764, 0.6326, 0.0534], ["Ga", 0.0473, 0.2453, 0.9989], ["Ga", 0.2418, 0.019, 0.0028], ["Ga", 0.9754, 0.7559, 0.0007], ["Ga", 0.2741, 0.4821, 0.9856], ["Ga", 0.4814, 0.2792, 0.9995], ["Ga", 0.7836, 0.9848, 0.0011], ["Ga", 0.533, 0.7485, 0.0011], ["Ga", 0.7291, 0.5321, 0.0125], ["O", 0.5475, 0.0661, 0.4971], ["O", 0.4784, 0.5003, 0.5159], ["O", 0.439, 0.8856, 0.7322], ["O", 0.0648, 0.7638, 0.7789], ["Hf", 0.1438, 0.3303, 0.8948], ["Hf", 0.6629, 0.8578, 0.8427], ["Ta", 0.3935, 0.8794, 0.909], ["O", 0.0612, 0.0383, 0.8484], ["O", 0.6469, 0.6729, 0.8488], ["Ta", 0.0873, 0.9282, 0.5649], ["Ta", 0.1991, 0.3667, 0.7911], ["O", 0.6936, 0.4861, 0.5825], ["Ta", 0.3268, 0.1583, 0.5869], ["Ta", 0.1153, 0.6525, 0.5351], ["Hf", 0.9846, 0.4045, 0.6316], ["O", 0.1166, 0.3304, 0.6615], ["O", 0.5691, 0.3515, 0.6754], ["Ta", 0.5281, 0.8821, 0.6], ["O", 0.9349, 0.6236, 0.7189], ["O", 0.7796, 0.8233, 0.7929], ["Ta", 0.8424, 0.4096, 0.845], ["O", 0.9401, 0.9878, 0.5772], ["O", 0.3108, 0.3551, 0.4899], ["Hf", 0.8354, 0.6724, 0.6634], ["Ta", 0.6896, 0.3961, 0.6377], ["O", 0.601, 0.1973, 0.7638], ["O", 0.4896, 0.8383, 0.9548], ["O", 0.1975, 0.7732, 0.5749], ["O", 0.8255, 0.461, 0.9719], ["O", 0.4629, 0.0427, 0.5848], ["O", 0.5984, 0.657, 0.4734], ["O", 0.4917, 0.847, 0.8621], ["O", 0.2196, 0.445, 0.8461], ["Hf", 0.8235, 0.8575, 0.5594], ["O", 0.8642, 0.2601, 0.8158], ["O", 0.3522, 0.3364, 0.7806], ["O", 0.712, 0.551, 0.6604], ["O", 0.4449, 0.3287, 0.8776], ["O", 0.2244, 0.5008, 0.9244], ["O", 0.23, 0.9176, 0.8719], ["O", 0.7192, 0.2265, 0.5115], ["Hf", 0.689, 0.6411, 0.912], ["O", 0.56, 0.7023, 0.7691], ["O", 0.337, 0.7132, 0.9112], ["Ta", 0.5619, 0.5722, 0.807], ["Hf", 0.718, 0.1326, 0.8151], ["O", 0.3923, 0.1651, 0.7236], ["Ta", 0.347, 0.4119, 0.545], ["O", 0.5813, 0.2562, 0.9529], ["O", 0.6036, 0.1979, 0.8581], ["O", 0.0999, 0.8852, 0.6361], ["O", 0.1425, 0.504, 0.7612], ["O", 0.2341, 0.535, 0.5515], ["Hf", 0.095, 0.9203, 0.7101], ["O", 0.9257, 0.3677, 0.5728], ["O", 0.689, 0.4571, 0.8272], ["O", 0.806, 0.7756, 0.6144], ["O", 0.8631, 0.8507, 0.9767], ["O", 0.8559, 0.0585, 0.7718], ["Ta", 0.6014, 0.3347, 0.9025], ["Ta", 0.3846, 0.5225, 0.6585], ["Hf", 0.5966, 0.1342, 0.5495], ["O", 0.0054, 0.5468, 0.5135], ["O", 0.7771, 0.0055, 0.8574], ["O", 0.6446, 0.9632, 0.7248], ["O", 0.2113, 0.0432, 0.5769], ["O", 0.5873, 0.4973, 0.9122], ["O", 0.2415, 0.2978, 0.5714], ["O", 0.1773, 0.6962, 0.8468], ["O", 0.2134, 0.7965, 0.6986], ["O", 0.1278, 0.2433, 0.7536], ["O", 0.4545, 0.0448, 0.9015], ["Hf", 0.4881, 0.0444, 0.7573], ["O", 0.2527, 0.6102, 0.644], ["O", 0.3697, 0.8791, 0.4776], ["Ta", 0.2811, 0.5977, 0.8743], ["O", 0.2639, 0.1859, 0.8879], ["O", 0.454, 0.252, 0.5556], ["O", 0.9937, 0.428, 0.8796], ["O", 0.9228, 0.8845, 0.7065], ["O", 0.029, 0.9503, 0.9301], ["Hf", 0.6212, 0.6074, 0.5368], ["O", 0.7452, 0.7291, 0.525], ["Ta", 0.1416, 0.053, 0.9112], ["O", 0.5318, 0.74, 0.5715], ["Ta", 0.0143, 0.6104, 0.7683], ["O", 0.965, 0.5729, 0.6359], ["O", 0.9706, 0.8317, 0.8599], ["O", 0.0123, 0.6373, 0.9598], ["O", 0.1762, 0.7044, 0.486], ["O", 0.4183, 0.5763, 0.8375], ["O", 0.1413, 0.0747, 0.691], ["Hf", 0.2231, 0.2242, 0.6936], ["O", 0.994, 0.7761, 0.5504], ["O", 0.8365, 0.566, 0.8947], ["O", 0.8359, 0.3471, 0.6583], ["O", 0.6522, 0.6478, 0.9778], ["O", 0.0457, 0.1888, 0.9074], ["O", 0.368, 0.8654, 0.6259], ["Ta", 0.2324, 0.7837, 0.6378], ["O", 0.3439, 0.4001, 0.696], ["Ta", 0.793, 0.911, 0.7438], ["Ta", 0.95, 0.4996, 0.9376], ["O", 0.849, 0.8893, 0.4867], ["O", 0.6066, 0.995, 0.805], ["O", 0.1454, 0.1304, 0.9755], ["O", 0.2745, 0.9697, 0.9471], ["O", 0.0507, 0.369, 0.9554], ["O", 0.9163, 0.5301, 0.8058], ["O", 0.393, 0.0961, 0.8101], ["O", 0.5439, 0.466, 0.7616], ["O", 0.4272, 0.4672, 0.6049], ["O", 0.7305, 0.4869, 0.5064], ["Ta", 0.5549, 0.7815, 0.7119], ["O", 0.7279, 0.8157, 0.903], ["O", 0.6913, 0.2719, 0.5895], ["O", 0.1066, 0.2674, 0.8304], ["O", 0.8873, 0.3448, 0.4839], ["O", 0.097, 0.9791, 0.7742], ["O", 0.7716, 0.3338, 0.893], ["Ta", 0.783, 0.3661, 0.5418], ["O", 0.5814, 0.8499, 0.6539], ["O", 0.7277, 0.7602, 0.7109], ["O", 0.3627, 0.3562, 0.9736], ["O", 0.667, 0.9632, 0.5722], ["O", 0.3311, 0.1869, 0.6433], ["O", 0.084, 0.9731, 0.5073], ["Hf", 0.0212, 0.1337, 0.7964], ["Ta", 0.1022, 0.8649, 0.8317], ["Hf", 0.4912, 0.3167, 0.7341], ["O", 0.773, 0.0479, 0.9478], ["Ta", 0.4203, 0.1627, 0.8636], ["Hf", 0.8578, 0.9369, 0.9126], ["O", 0.4752, 0.6451, 0.6847]]}, "structure_after_r2scan": {"lattice_angstrom": [[11.336, 0.0, 0.0], [0.0, 11.336, 0.0], [0.0, 0.0, 31.169]], "sites_fractional": [["Ga", 0.9805, 0.9512, 0.4621], ["Ga", 0.2608, 0.269, 0.4416], ["Ga", 0.96, 0.4709, 0.4616], ["Ga", 0.2748, 0.7781, 0.4475], ["Ga", 0.479, 0.9723, 0.454], ["Ga", 0.7713, 0.2492, 0.4524], ["Ga", 0.5135, 0.5213, 0.4537], ["Ga", 0.7452, 0.7526, 0.4632], ["As", 0.1088, 0.3814, 0.4098], ["As", 0.3743, 0.1187, 0.4081], ["As", 0.1182, 0.8723, 0.4076], ["As", 0.3732, 0.6216, 0.4076], ["As", 0.6248, 0.3702, 0.4128], ["As", 0.8831, 0.1077, 0.4126], ["As", 0.6262, 0.8711, 0.4107], ["As", 0.8677, 0.6218, 0.4153], ["Ga", 0.996, 0.2433, 0.3646], ["Ga", 0.2433, 0.9991, 0.363], ["Ga", 0.9949, 0.7414, 0.3652], ["Ga", 0.2459, 0.4989, 0.3636], ["Ga", 0.5011, 0.25, 0.3642], ["Ga", 0.7478, 0.9972, 0.3652], ["Ga", 0.5028, 0.7485, 0.3642], ["Ga", 0.7478, 0.4997, 0.3658], ["As", 0.125, 0.125, 0.3183], ["As", 0.375, 0.375, 0.3183], ["As", 0.125, 0.625, 0.3183], ["As", 0.375, 0.875, 0.3183], ["As", 0.625, 0.125, 0.3183], ["As", 0.875, 0.375, 0.3183], ["As", 0.625, 0.625, 0.3183], ["As", 0.875, 0.875, 0.3183], ["Ga", 0.0, 0.0, 0.2728], ["Ga", 0.25, 0.25, 0.2728], ["Ga", 0.0, 0.5, 0.2728], ["Ga", 0.25, 0.75, 0.2728], ["Ga", 0.5, 0.0, 0.2728], ["Ga", 0.75, 0.25, 0.2728], ["Ga", 0.5, 0.5, 0.2728], ["Ga", 0.75, 0.75, 0.2728], ["As", 0.125, 0.375, 0.2273], ["As", 0.375, 0.125, 0.2273], ["As", 0.125, 0.875, 0.2273], ["As", 0.375, 0.625, 0.2273], ["As", 0.625, 0.375, 0.2273], ["As", 0.875, 0.125, 0.2273], ["As", 0.625, 0.875, 0.2273], ["As", 0.875, 0.625, 0.2273], ["Ga", 0.0, 0.25, 0.1819], ["Ga", 0.25, 0.0, 0.1819], ["Ga", 0.0, 0.75, 0.1819], ["Ga", 0.25, 0.5, 0.1819], ["Ga", 0.5, 0.25, 0.1819], ["Ga", 0.75, 0.0, 0.1819], ["Ga", 0.5, 0.75, 0.1819], ["Ga", 0.75, 0.5, 0.1819], ["As", 0.125, 0.125, 0.1364], ["As", 0.375, 0.375, 0.1364], ["As", 0.125, 0.625, 0.1364], ["As", 0.375, 0.875, 0.1364], ["As", 0.625, 0.125, 0.1364], ["As", 0.875, 0.375, 0.1364], ["As", 0.625, 0.625, 0.1364], ["As", 0.875, 0.875, 0.1364], ["Ga", 0.0015, 0.0005, 0.0891], ["Ga", 0.2538, 0.2501, 0.0901], ["Ga", 0.0041, 0.4961, 0.0913], ["Ga", 0.2509, 0.7477, 0.0874], ["Ga", 0.5013, 0.0, 0.091], ["Ga", 0.753, 0.2493, 0.0893], ["Ga", 0.4921, 0.5052, 0.09], ["Ga", 0.7469, 0.7557, 0.0935], ["As", 0.1387, 0.384, 0.0441], ["As", 0.3821, 0.1248, 0.0439], ["As", 0.1214, 0.8696, 0.0412], ["As", 0.3746, 0.6251, 0.0361], ["As", 0.6169, 0.3772, 0.0472], ["As", 0.8878, 0.1337, 0.0411], ["As", 0.6331, 0.8827, 0.046], ["As", 0.8741, 0.6297, 0.0521], ["Ga", 0.0441, 0.2408, 0.9971], ["Ga", 0.2396, 0.0155, 0.0018], ["Ga", 0.9724, 0.7531, 0.9995], ["Ga", 0.2688, 0.4766, 0.985], ["Ga", 0.4786, 0.2765, 0.9992], ["Ga", 0.78, 0.9835, 0.0008], ["Ga", 0.5295, 0.7446, 0.0005], ["Ga", 0.7258, 0.5293, 0.0113], ["O", 0.5501, 0.0563, 0.4958], ["O", 0.482, 0.4897, 0.5148], ["O", 0.4448, 0.8722, 0.7284], ["O", 0.0731, 0.759, 0.7751], ["Hf", 0.139, 0.3238, 0.8931], ["Hf", 0.6648, 0.8504, 0.8417], ["Ta", 0.3902, 0.8741, 0.9075], ["O", 0.0627, 0.0338, 0.8472], ["O", 0.6375, 0.6677, 0.8489], ["Ta", 0.0906, 0.9113, 0.5649], ["Ta", 0.2002, 0.3554, 0.7895], ["O", 0.6983, 0.4749, 0.5812], ["Ta", 0.3281, 0.1439, 0.585], ["Ta", 0.1207, 0.6376, 0.5342], ["Hf", 0.9834, 0.3828, 0.63], ["O", 0.1134, 0.3034, 0.659], ["O", 0.5617, 0.356, 0.6743], ["Ta", 0.5294, 0.8686, 0.5977], ["O", 0.9471, 0.6149, 0.7169], ["O", 0.7808, 0.8107, 0.7918], ["Ta", 0.8411, 0.4058, 0.842], ["O", 0.9449, 0.9726, 0.5782], ["O", 0.3178, 0.3465, 0.4872], ["Hf", 0.8426, 0.6579, 0.6622], ["Ta", 0.6891, 0.3858, 0.6362], ["O", 0.6026, 0.1871, 0.761], ["O", 0.4839, 0.8332, 0.9538], ["O", 0.2, 0.7563, 0.5753], ["O", 0.8175, 0.4595, 0.9685], ["O", 0.4657, 0.0293, 0.5835], ["O", 0.601, 0.6486, 0.4725], ["O", 0.4945, 0.8495, 0.8616], ["O", 0.2181, 0.4361, 0.8443], ["Hf", 0.8281, 0.845, 0.5584], ["O", 0.8616, 0.2541, 0.8126], ["O", 0.3535, 0.3136, 0.7826], ["O", 0.7184, 0.5387, 0.6589], ["O", 0.4391, 0.3186, 0.8769], ["O", 0.2207, 0.4949, 0.9227], ["O", 0.2289, 0.9097, 0.8707], ["O", 0.7195, 0.216, 0.5098], ["Hf", 0.6859, 0.632, 0.9105], ["O", 0.5622, 0.6931, 0.7667], ["O", 0.3355, 0.7082, 0.9075], ["Ta", 0.5583, 0.5673, 0.8051], ["Hf", 0.7181, 0.1264, 0.8135], ["O", 0.3947, 0.1517, 0.7215], ["Ta", 0.3522, 0.3967, 0.5432], ["O", 0.5789, 0.2509, 0.9526], ["O", 0.5964, 0.1902, 0.8545], ["O", 0.102, 0.8611, 0.6376], ["O", 0.1517, 0.4936, 0.7585], ["O", 0.2386, 0.519, 0.5501], ["Hf", 0.0995, 0.898, 0.7108], ["O", 0.9276, 0.3495, 0.571], ["O", 0.695, 0.4605, 0.8206], ["O", 0.8142, 0.7586, 0.6129], ["O", 0.8602, 0.85, 0.9765], ["O", 0.8563, 0.0487, 0.7712], ["Ta", 0.5951, 0.324, 0.901], ["Ta", 0.3941, 0.5008, 0.6583], ["Hf", 0.5994, 0.1209, 0.5482], ["O", 0.0081, 0.5354, 0.5125], ["O", 0.7739, 0.001, 0.857], ["O", 0.6486, 0.9518, 0.7206], ["O", 0.2149, 0.0253, 0.5775], ["O", 0.5851, 0.4874, 0.9085], ["O", 0.2431, 0.2817, 0.5679], ["O", 0.1714, 0.6872, 0.8445], ["O", 0.2207, 0.776, 0.6992], ["O", 0.1302, 0.2308, 0.752], ["O", 0.4474, 0.0439, 0.9002], ["Hf", 0.4922, 0.0303, 0.7542], ["O", 0.2627, 0.5906, 0.6438], ["O", 0.3704, 0.8746, 0.4765], ["Ta", 0.2765, 0.59, 0.8723], ["O", 0.257, 0.1782, 0.8834], ["O", 0.456, 0.2377, 0.5537], ["O", 0.9896, 0.4198, 0.8783], ["O", 0.9251, 0.8754, 0.7069], ["O", 0.027, 0.943, 0.9281], ["Hf", 0.6248, 0.5957, 0.5355], ["O", 0.7494, 0.7165, 0.5241], ["Ta", 0.139, 0.0472, 0.91], ["O", 0.5321, 0.7281, 0.5685], ["Ta", 0.0256, 0.6022, 0.7666], ["O", 0.9677, 0.5515, 0.6348], ["O", 0.9682, 0.8287, 0.8558], ["O", 0.004, 0.6351, 0.9572], ["O", 0.1822, 0.6925, 0.4857], ["O", 0.4127, 0.5725, 0.8349], ["O", 0.153, 0.0508, 0.6917], ["Hf", 0.225, 0.2046, 0.6922], ["O", 0.9977, 0.7622, 0.5492], ["O", 0.8321, 0.5573, 0.8911], ["O", 0.8327, 0.3301, 0.657], ["O", 0.646, 0.6424, 0.9762], ["O", 0.0412, 0.1828, 0.9066], ["O", 0.3723, 0.8477, 0.6258], ["Ta", 0.2382, 0.7631, 0.6384], ["O", 0.3393, 0.3833, 0.6963], ["Ta", 0.7939, 0.9017, 0.7433], ["Ta", 0.9455, 0.4954, 0.9356], ["O", 0.8502, 0.8817, 0.4867], ["O", 0.6166, 0.9832, 0.8003], ["O", 0.1439, 0.1265, 0.9739], ["O", 0.272, 0.9657, 0.9458], ["O", 0.0463, 0.3655, 0.9542], ["O", 0.9276, 0.5213, 0.8036], ["O", 0.3978, 0.0735, 0.8075], ["O", 0.531, 0.4555, 0.762], ["O", 0.4302, 0.4488, 0.6035], ["O", 0.7326, 0.4753, 0.5046], ["Ta", 0.561, 0.7677, 0.708], ["O", 0.7321, 0.8056, 0.9015], ["O", 0.6902, 0.2615, 0.5881], ["O", 0.0999, 0.2637, 0.8282], ["O", 0.8892, 0.3342, 0.4824], ["O", 0.0986, 0.9719, 0.7738], ["O", 0.7642, 0.3262, 0.8877], ["Ta", 0.7847, 0.3538, 0.5401], ["O", 0.5898, 0.8329, 0.6503], ["O", 0.7324, 0.747, 0.7093], ["O", 0.3603, 0.3531, 0.9729], ["O", 0.6703, 0.9489, 0.5703], ["O", 0.3332, 0.1757, 0.6412], ["O", 0.0867, 0.9596, 0.5079], ["Hf", 0.0209, 0.1267, 0.795], ["Ta", 0.1024, 0.8597, 0.8295], ["Hf", 0.4886, 0.305, 0.7337], ["O", 0.7685, 0.0447, 0.9469], ["Ta", 0.415, 0.1538, 0.8598], ["Hf", 0.8538, 0.9332, 0.9125], ["O", 0.4832, 0.6288, 0.6829]]}, "definitions": "The barrier for holes is the channel's valence edge less the insulator's, and that for electrons is the insulator's conduction edge less the channel's. By our own rule, the glass's valence edge passes over one filled level for every 20 anions, which in oxides usually puts it 0.2 to 0.7 eV under the highest, and with nitrogen can put it further. Its conduction edge passes over up to as many empty levels that are spread over fewer than ten atoms.", "run_times": ["r²SCAN and HSE06 on the channel's crystal in our DFT code (8 atoms): 46 s on 16 vCPUs (Intel Xeon).", "melt, quench and vibrations of the glass with PET-MAD, 6 runs (99 atoms): 2,014 to 2,420 s each on 4 vCPUs (AMD EPYC).", "r²SCAN relaxation of the glass in our DFT code, 6 runs (99 atoms): 110 to 450 s each on 16 vCPUs (AMD EPYC, Intel Xeon).", "levels of the glass in our DFT code, once with HSE06 and twice with dielectric-dependent PBE0, 6 runs (99 atoms): 310 to 580 s each on 16 vCPUs (AMD EPYC, Intel Xeon).", "melt and quench of the insulator on the channel with PET-MAD, 10 runs (222 atoms): 1,087 to 1,449 s each on 16 vCPUs (AMD EPYC).", "r²SCAN relaxation of the stack in our DFT code, 10 runs (222 atoms): 251 to 593 s each on 16 vCPUs (AMD EPYC, Intel Xeon)."]}